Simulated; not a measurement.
{"material": "Zr₅Si₃ on AlSb(110)", "family": "semiconductors under one contact", "design": {"semiconductor": "AlSb", "face": "(110)", "contact": "Zr5Si3"}, "name": "Zr₅Si₃ on AlSb(110)", "semiconductor": "AlSb", "semiconductor_face": "(110)", "contact": "Zr5Si3", "contact_structure": "Mn₅Si₃ type", "contact_space_group": "P6_3/mcm", "spin": "none, so any magnetic order is left out", "terminating_element": null, "segregated_element": null, "method": "Periodic cells of alternating semiconductor and contact, each with two interfaces and its own orientation of the contact, which takes the strain. The learned potential PET-MAD chose each cell's endings and arrangement. Our DFT code then relaxed all but the semiconductor's middle in r²SCAN (PAW, 480 eV). A barrier joins r²SCAN's Fermi level to the bulk's HSE06 band edges through the electrostatic potential in that middle, with spin–orbit coupling in the valence edge. It and the interface energy are means of the cell's two interfaces. The interface energy is against the bulk semiconductor and the strained contact, whose strain energy is the learned potential's, at the chemical potentials given, which are in the middle of any range that is left free, and against the pure element for any added atoms. That with no reservoir has each cell at the potentials that favour it least, of those that the two crystals allow. A relaxation has settled once its forces are under 0.12 eV/Å and the next step promises under 0.03 eV, or once they are under 0.35 eV/Å and two steps have gained under 0.03 eV.", "check_against_measurements": {"summary": "The calculated electron barriers were compared with 84 published values, for cleanly laid metals and a few silicides on 16 semiconductors, and their difference between two semiconductors under one contact was 0.42 eV off (root mean square), or 0.38 eV without two partly finished cases. Diamond, SiC, GaN and ZnO were then set aside, as their barriers had been 0.6 to 1.2 eV off in separate checks of changing the contact, and on the other eleven it was 0.30 eV off, against 0.58 eV for predicting none, with barriers that were 0.16 eV too low on average, and nearly 0.4 eV on ZnS, ZnTe and CdTe. The difference between two contacts on one III–V crystal was worse than predicting none, and so was that between two nitrides or other such compounds on Si or Ge. On Ge, counting a later comparison, six of the seven contacts that were calculated under 0.35 eV measure 0.49 to 0.60. The ordered alloys, InAs, GaSb, AlSb, AlP, BP, BAs, BeTe, CdSe, the polar faces of CdS, compound contacts on any of these but Si and Ge, hole barriers, interface energies and the effect of changing the face are unchecked.", "properties": {"electron barrier": {"bar": "missed, with an error in a change of 0.42 eV, against a bar of 0.40 and 1.50 for predicting no change, once two partly finished cases are counted", "least_change_taken_as_resolved": "0.45 eV"}}, "failed": {"a barrier's change between two contacts on one III–V crystal": "an error in a change of 0.22 eV, against a bar of 0.40 and 0.17 for predicting no change", "a barrier's change between two nitrides or other such compounds on Si or Ge": "an error in a change of 0.36 eV, against a bar of 0.40 and 0.26 for predicting no change"}}, "notes": ["with one cell, the barrier is that of the arrangement found, and another search could give a different one", "every interface is clean and at 0 K; the search lets the outer 3 to 4 Å of each crystal mix, which for a reactive metal can take up most or all of the contact, as that may be only 11 Å thick", "the search is short and can miss the lowest arrangement, and the barriers have no image lowering or band bending", "the k-mesh is shifted to leave out the zone's centre, so states at a band's very edge aren't sampled; a negative barrier means that the Fermi level lies in the band, and its size is rough", "VASP supplied the band edges' small steps from the k-mesh to the true extrema, and the spin–orbit shift"], "electron_barrier_eV": 0.77, "hole_barrier_eV": 0.8, "hse06_band_gap_eV": 1.57, "interface_energy_J_per_m2": 0.96, "interface_energy_with_no_reservoir_J_per_m2": 1.29, "values_are": "means over the cells", "cells_without_a_result": 0, "barrier_standard_error_eV": 0.14, "barrier_standard_error_is": "from the 0.14 eV by which such a contact's cells usually scatter", "chemical_potentials_against_the_elements_eV": {"Al": -0.27, "Sb": -0.27, "Zr": -0.7, "Si": -1.17}, "cells": [{"contact_face": "(10-10)", "contact_strains_percent": [-3.9, -5.3], "area_angstrom2": 81.0, "formula": "Al40Sb40Si32Zr58", "electron_barrier_eV": 0.77, "hole_barrier_eV": 0.8, "interface_energy_J_per_m2": 0.96, "rough_electron_barriers_at_the_semiconductors_upper_and_lower_faces_from_the_field_in_its_middle_eV": [0.83, 0.71], "k_mesh": [4, 4, 1], "largest_force_eV_per_angstrom": 0.101, "relaxation_settled": true, "thickest_mixed_layer_angstrom": 0.4, "contact_atoms": 90, "contact_atoms_over_3.6_angstrom_from_the_semiconductors": 66, "structure_from_the_learned_potential": {"lattice_angstrom": [[4.37, 6.18, 0.0], [-8.74, 6.18, 0.0], [-1.93, 3.486, 48.41]], "species": ["Zr", "Zr", "Zr", "Zr", "Si", "Si", "Si", "Si", "Si", "Si", "Si", "Si", "Zr", "Zr", "Zr", "Zr", "Zr", "Zr", "Zr", "Zr", "Al", "Al", "Zr", "Al", "Sb", "Sb", "Sb", "Al", "Sb", "Sb", "Al", "Al", "Sb", "Al", "Al", "Sb", "Sb", "Al", "Sb", "Al", "Al", "Al", "Al", "Sb", "Sb", "Sb", "Al", "Al", "Al", "Sb", "Sb", "Sb", "Al", "Al", "Al", "Sb", "Sb", "Sb", "Al", "Al", "Al", "Sb", "Sb", "Sb", "Al", "Al", "Al", "Sb", "Sb", "Sb", "Al", "Al", "Al", "Sb", "Sb", "Sb", "Sb", "Al", "Al", "Al", "Sb", "Sb", "Sb", "Al", "Sb", "Sb", "Al", "Al", "Al", "Sb", "Al", "Al", "Sb", "Sb", "Sb", "Sb", "Sb", "Al", "Sb", "Zr", "Al", "Al", "Zr", "Zr", "Zr", "Zr", "Zr", "Zr", "Zr", "Zr", "Si", "Si", "Si", "Si", "Si", "Si", "Si", "Si", "Zr", "Zr", "Zr", "Zr", "Zr", "Zr", "Zr", "Zr", "Zr", "Zr", "Zr", "Zr", "Si", "Si", "Si", "Si", "Zr", "Zr", "Zr", "Zr", "Zr", "Zr", "Zr", "Zr", "Si", "Si", "Si", "Si", "Si", "Si", "Si", "Si", "Zr", "Zr", "Zr", "Zr", "Zr", "Zr", "Zr", "Zr", "Zr", "Zr", "Zr", "Zr", "Si", "Si", "Si", "Si", "Zr", "Zr", "Zr", "Zr"], "cartesian_positions_angstrom": [[-2.023, 4.836, -17.203], [0.15, 3.29, -17.195], [-4.2, 6.397, -17.177], [-6.399, 7.922, -17.156], [2.548, 4.445, -16.755], [-6.598, 5.228, -16.762], [-1.741, 7.493, -16.672], [-2.279, 2.15, -16.656], [-3.956, 4.381, -15.345], [-0.108, 5.301, -15.286], [0.373, 1.34, -15.218], [-4.474, 8.324, -15.128], [-4.204, 10.993, -14.929], [-2.021, 9.472, -14.718], [2.344, 6.345, -14.603], [0.176, 7.927, -14.584], [1.772, 3.356, -14.298], [-1.498, 3.298, -14.229], [-5.876, 6.307, -14.214], [-2.589, 6.372, -14.209], [-4.082, 4.162, -12.903], [0.021, 5.427, -12.743], [-4.294, 9.163, -12.459], [-4.377, 12.235, -12.406], [-1.584, 8.035, -12.02], [2.034, 7.645, -11.991], [-6.802, 7.812, -11.794], [-4.24, 6.474, -11.695], [-0.042, 4.718, -9.997], [-4.401, 10.887, -9.929], [-2.151, 3.079, -9.824], [-2.179, 9.348, -9.759], [-4.323, 4.653, -9.724], [2.113, 3.201, -9.678], [-0.008, 6.138, -7.704], [2.174, 7.701, -7.66], [-2.162, 7.732, -7.645], [4.37, 6.197, -7.637], [-6.542, 7.714, -7.621], [-4.34, 6.218, -7.577], [-2.185, 9.27, -5.463], [-6.555, 9.27, -5.463], [-2.185, 3.09, -5.463], [-4.37, 4.635, -5.463], [-4.37, 10.816, -5.463], [0.0, 4.635, -5.463], [-4.37, 6.18, -3.278], [-4.37, 12.361, -3.278], [0.0, 6.18, -3.278], [-2.185, 7.725, -3.278], [-6.555, 7.725, -3.278], [2.185, 7.725, -3.278], [-2.185, 9.27, -1.092], [-6.555, 9.27, -1.092], [-2.185, 3.09, -1.092], [-4.37, 4.635, -1.092], [-4.37, 10.816, -1.092], [0.0, 4.635, -1.092], [-4.37, 6.18, 1.092], [-8.74, 6.18, 1.092], [0.0, 6.18, 1.092], [-2.185, 7.725, 1.092], [-6.555, 7.725, 1.092], [2.185, 7.725, 1.092], [-2.185, 9.27, 3.278], [-6.555, 9.27, 3.278], [-2.185, 3.09, 3.278], [-4.37, 4.635, 3.278], [-4.37, 10.816, 3.278], [0.0, 4.635, 3.278], [-4.37, 6.18, 5.463], [-8.74, 6.18, 5.463], [0.0, 6.18, 5.463], [-2.185, 7.725, 5.463], [-6.555, 7.725, 5.463], [2.185, 7.725, 5.463], [-0.034, 4.57, 7.613], [-2.239, 3.069, 7.629], [-6.534, 9.294, 7.628], [-2.173, 9.289, 7.632], [-4.348, 10.843, 7.684], [-4.374, 4.674, 7.697], [2.137, 7.574, 9.73], [-0.07, 6.122, 9.758], [-2.167, 7.746, 9.828], [-6.534, 7.81, 9.844], [-8.668, 6.227, 9.874], [-4.377, 6.241, 9.889], [-2.451, 3.059, 11.727], [-0.258, 4.491, 11.906], [-2.112, 9.383, 11.933], [2.271, 3.28, 11.972], [-4.248, 10.936, 12.092], [-4.374, 4.846, 12.162], [-2.569, 2.078, 14.181], [-2.046, 7.983, 14.237], [-5.651, 8.181, 14.244], [-1.191, 5.322, 14.401], [1.922, 5.272, 14.44], [0.285, 2.827, 14.622], [-4.057, 5.71, 14.95], [-3.881, 10.912, 14.976], [-1.252, 9.834, 16.438], [-6.667, 6.739, 16.472], [3.133, 6.754, 16.53], [-2.343, 3.738, 16.537], [-3.942, 8.329, 16.782], [-1.786, 6.764, 16.893], [-6.135, 9.857, 16.892], [0.38, 5.188, 17.006], [0.198, 2.539, 17.39], [0.633, 7.872, 17.511], [-4.229, 5.677, 17.515], [-3.718, 10.95, 17.531], [-2.041, 8.736, 18.9], [-5.861, 7.893, 18.896], [2.357, 5.631, 18.958], [-1.545, 4.833, 18.972], [-1.767, 2.145, 19.414], [-8.319, 6.78, 19.414], [-3.969, 3.68, 19.432], [-6.148, 5.222, 19.427], [-0.121, 6.787, 19.969], [-4.496, 9.873, 19.944], [0.941, 3.65, 19.913], [-3.427, 6.762, 19.942], [-1.709, 4.549, 21.758], [-6.075, 7.644, 21.738], [2.535, 5.906, 21.754], [-1.843, 8.999, 21.743], [1.047, 8.437, 21.762], [-3.33, 11.528, 21.759], [-0.215, 2.021, 21.756], [-4.592, 5.114, 21.76], [0.941, 3.659, 23.586], [-3.431, 6.75, 23.588], [-0.112, 6.806, 23.593], [-4.482, 9.895, 23.59], [-3.955, 3.688, 24.102], [-8.324, 6.777, 24.1], [-1.769, 2.141, 24.102], [-6.141, 5.231, 24.101], [2.349, 5.647, 24.546], [-2.022, 8.737, 24.544], [-1.519, 4.817, 24.548], [-5.889, 7.907, 24.542], [0.667, 7.907, 26.091], [-3.704, 10.997, 26.095], [0.163, 2.558, 26.091], [-4.206, 5.65, 26.096], [-1.77, 6.778, 26.539], [-6.14, 9.868, 26.537], [0.416, 5.232, 26.536], [-3.955, 8.323, 26.538], [-2.296, 3.716, 27.049], [-6.666, 6.806, 27.048], [3.125, 6.749, 27.052], [-1.245, 9.842, 27.051], [0.474, 7.64, 28.878], [-3.891, 10.731, 28.893], [0.355, 2.82, 28.878], [-4.019, 5.907, 28.9], [-1.132, 5.347, 28.884], [-5.512, 8.442, 28.881], [1.96, 5.11, 28.885], [-2.402, 8.205, 28.878], [3.129, 6.736, 30.696], [-1.235, 9.856, 30.696], [-2.299, 3.71, 30.686], [-6.67, 6.776, 30.681]]}, "structure_relaxed_in_r2scan": {"lattice_angstrom": [[4.37, 6.18, 0.0], [-8.74, 6.18, 0.0], [-1.941, 3.481, 48.417]], "species": ["Zr", "Zr", "Zr", "Zr", "Si", "Si", "Si", "Si", "Si", "Si", "Si", "Si", "Zr", "Zr", "Zr", "Zr", "Zr", "Zr", "Zr", "Zr", "Al", "Al", "Zr", "Al", "Sb", "Sb", "Sb", "Al", "Sb", "Sb", "Al", "Al", "Sb", "Al", "Al", "Sb", "Sb", "Al", "Sb", "Al", "Al", "Al", "Al", "Sb", "Sb", "Sb", "Al", "Al", "Al", "Sb", "Sb", "Sb", "Al", "Al", "Al", "Sb", "Sb", "Sb", "Al", "Al", "Al", "Sb", "Sb", "Sb", "Al", "Al", "Al", "Sb", "Sb", "Sb", "Al", "Al", "Al", "Sb", "Sb", "Sb", "Sb", "Al", "Al", "Al", "Sb", "Sb", "Sb", "Al", "Sb", "Sb", "Al", "Al", "Al", "Sb", "Al", "Al", "Sb", "Sb", "Sb", "Sb", "Sb", "Al", "Sb", "Zr", "Al", "Al", "Zr", "Zr", "Zr", "Zr", "Zr", "Zr", "Zr", "Zr", "Si", "Si", "Si", "Si", "Si", "Si", "Si", "Si", "Zr", "Zr", "Zr", "Zr", "Zr", "Zr", "Zr", "Zr", "Zr", "Zr", "Zr", "Zr", "Si", "Si", "Si", "Si", "Zr", "Zr", "Zr", "Zr", "Zr", "Zr", "Zr", "Zr", "Si", "Si", "Si", "Si", "Si", "Si", "Si", "Si", "Zr", "Zr", "Zr", "Zr", "Zr", "Zr", "Zr", "Zr", "Zr", "Zr", "Zr", "Zr", "Si", "Si", "Si", "Si", "Zr", "Zr", "Zr", "Zr"], "cartesian_positions_angstrom": [[-2.022, 4.837, -17.219], [0.154, 3.298, -17.223], [-4.195, 6.401, -17.191], [-6.397, 7.924, -17.158], [2.549, 4.445, -16.779], [-6.583, 5.223, -16.763], [-1.744, 7.499, -16.689], [-2.276, 2.15, -16.706], [-3.961, 4.392, -15.354], [-0.102, 5.304, -15.299], [0.342, 1.344, -15.259], [-4.458, 8.308, -15.139], [-4.214, 10.989, -14.966], [-2.011, 9.476, -14.654], [2.34, 6.35, -14.594], [0.175, 7.929, -14.582], [1.758, 3.358, -14.305], [-1.52, 3.312, -14.259], [-5.892, 6.301, -14.214], [-2.571, 6.37, -14.217], [-4.072, 4.169, -12.925], [-0.008, 5.344, -12.726], [-4.272, 9.148, -12.517], [-4.381, 12.146, -12.379], [-1.585, 8.018, -12.003], [2.104, 7.635, -12.0], [-6.808, 7.781, -11.809], [-4.257, 6.434, -11.707], [-0.028, 4.742, -9.975], [-4.386, 10.843, -9.899], [-2.127, 3.088, -9.844], [-2.153, 9.336, -9.764], [-4.313, 4.671, -9.711], [2.107, 3.19, -9.698], [0.011, 6.148, -7.696], [2.19, 7.716, -7.656], [-2.151, 7.738, -7.634], [4.377, 6.19, -7.642], [-6.543, 7.721, -7.615], [-4.332, 6.23, -7.574], [-2.185, 9.27, -5.463], [-6.555, 9.27, -5.463], [-2.185, 3.09, -5.463], [-4.37, 4.635, -5.463], [-4.37, 10.816, -5.463], [0.0, 4.635, -5.463], [-4.37, 6.18, -3.278], [-4.37, 12.361, -3.278], [0.0, 6.18, -3.278], [-2.185, 7.725, -3.278], [-6.555, 7.725, -3.278], [2.185, 7.725, -3.278], [-2.185, 9.27, -1.092], [-6.555, 9.27, -1.092], [-2.185, 3.09, -1.092], [-4.37, 4.635, -1.092], [-4.37, 10.816, -1.092], [0.0, 4.635, -1.092], [-4.37, 6.18, 1.092], [-8.74, 6.18, 1.092], [0.0, 6.18, 1.092], [-2.185, 7.725, 1.092], [-6.555, 7.725, 1.092], [2.185, 7.725, 1.092], [-2.185, 9.27, 3.278], [-6.555, 9.27, 3.278], [-2.185, 3.09, 3.278], [-4.37, 4.635, 3.278], [-4.37, 10.816, 3.278], [0.0, 4.635, 3.278], [-4.37, 6.18, 5.463], [-8.74, 6.18, 5.463], [0.0, 6.18, 5.463], [-2.185, 7.725, 5.463], [-6.555, 7.725, 5.463], [2.185, 7.725, 5.463], [-0.033, 4.566, 7.604], [-2.24, 3.066, 7.637], [-6.537, 9.279, 7.648], [-2.176, 9.277, 7.648], [-4.353, 10.839, 7.671], [-4.381, 4.67, 7.678], [2.118, 7.576, 9.723], [-0.072, 6.104, 9.763], [-2.174, 7.723, 9.825], [-6.539, 7.812, 9.864], [-8.678, 6.228, 9.867], [-4.39, 6.219, 9.888], [-2.456, 3.048, 11.739], [-0.265, 4.467, 11.902], [-2.134, 9.359, 11.93], [2.258, 3.306, 11.981], [-4.255, 10.943, 12.088], [-4.398, 4.831, 12.162], [-2.663, 2.134, 14.228], [-2.061, 7.944, 14.244], [-5.669, 8.204, 14.239], [-1.207, 5.307, 14.425], [1.88, 5.283, 14.443], [0.254, 2.818, 14.642], [-4.117, 5.744, 14.922], [-3.848, 11.086, 14.907], [-1.247, 9.838, 16.421], [-6.662, 6.756, 16.474], [3.105, 6.744, 16.544], [-2.318, 3.726, 16.571], [-3.935, 8.346, 16.762], [-1.799, 6.755, 16.924], [-6.132, 9.865, 16.886], [0.376, 5.192, 17.008], [0.194, 2.538, 17.389], [0.611, 7.876, 17.51], [-4.238, 5.692, 17.509], [-3.722, 10.953, 17.511], [-2.041, 8.734, 18.919], [-5.863, 7.894, 18.921], [2.348, 5.634, 18.988], [-1.537, 4.83, 19.007], [-1.78, 2.14, 19.422], [-8.325, 6.78, 19.423], [-3.971, 3.682, 19.434], [-6.152, 5.22, 19.418], [-0.13, 6.796, 19.997], [-4.502, 9.883, 19.964], [0.937, 3.636, 19.904], [-3.439, 6.763, 19.961], [-1.72, 4.532, 21.761], [-6.088, 7.627, 21.74], [2.545, 5.935, 21.756], [-1.832, 9.022, 21.746], [1.037, 8.443, 21.771], [-3.329, 11.528, 21.76], [-0.211, 2.032, 21.758], [-4.594, 5.12, 21.764], [0.942, 3.666, 23.575], [-3.436, 6.749, 23.583], [-0.105, 6.821, 23.602], [-4.479, 9.905, 23.588], [-3.958, 3.694, 24.1], [-8.327, 6.784, 24.096], [-1.768, 2.152, 24.096], [-6.145, 5.234, 24.098], [2.348, 5.66, 24.548], [-2.025, 8.742, 24.538], [-1.519, 4.823, 24.539], [-5.891, 7.909, 24.532], [0.666, 7.915, 26.096], [-3.709, 11.0, 26.103], [0.161, 2.567, 26.09], [-4.208, 5.655, 26.098], [-1.772, 6.783, 26.541], [-6.145, 9.872, 26.542], [0.416, 5.241, 26.544], [-3.962, 8.324, 26.542], [-2.293, 3.732, 27.044], [-6.666, 6.812, 27.051], [3.122, 6.756, 27.066], [-1.25, 9.839, 27.053], [0.458, 7.629, 28.872], [-3.911, 10.724, 28.893], [0.364, 2.833, 28.88], [-4.007, 5.929, 28.887], [-1.135, 5.343, 28.879], [-5.52, 8.44, 28.877], [1.964, 5.122, 28.889], [-2.407, 8.218, 28.87], [3.124, 6.734, 30.712], [-1.254, 9.856, 30.668], [-2.31, 3.702, 30.652], [-6.673, 6.777, 30.673]]}}], "notes_on_the_results": {"notes": ["the search could add or remove atoms at the chemical potentials given, as if from a reservoir, and the interface energy includes what that gained; had the two crystals been their only source, with pure elements left over, the same cells would give 1.29 J/m², or less if those elements reacted in turn"]}, "run_times": ["structure search with the learned potential PET-MAD (170 atoms): 775 s on 16 vCPUs (AMD EPYC).", "r²SCAN relaxation in our DFT code (170 atoms): 207 s on 16 vCPUs (AMD EPYC).", "r²SCAN single point in our DFT code (170 atoms): 738 s on 60 vCPUs (Intel Xeon)."]}